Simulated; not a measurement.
{"formula": "K4Nb6O17", "space_group": "Pnma", "property": "the optical frequencies, with the atoms that move in each", "method": {"name": "lattice dynamics at Γ, starting from the crystal as relaxed in RPBE", "program": "our DFT code", "run_in": "RPBE", "as_run": ["Our DFT code calculated the vibrations at Γ by perturbation theory in RPBE, for the relaxed crystal."], "in_general": "The harmonic frequencies at the zone centre of the primitive cell are calculated in the ground state's own method and magnetic order, for a metal or an insulator. They leave out the longitudinal shift, anharmonicity and the rest of the zone, so they can't show that a crystal is stable. Against 15 or more crystals' measurements, r²SCAN's and HSE06's highest frequency was typically 2 or 3% off, more if soft. Our DFT code gives the force constants, or VASP the forces on displaced atoms, from which our own scripts take them. The scripts impose the crystal's symmetry and the acoustic sum rule, and find the modes."}, "notes": ["Our DFT code calculated the vibrations at Γ by perturbation theory in RPBE, for the relaxed crystal."], "caution": "Some of these results are doubtful; see the notes after them.", "structure": {"cell": {"a": 34.483, "b": 7.927, "c": 6.636}, "sites": [["K", "4c", 0.0168, 0.25, 0.2274], ["K", "4c", 0.0807, 0.25, 0.668], ["K", "4c", 0.2182, 0.25, 0.3274], ["K", "4c", 0.2829, 0.25, 0.8306], ["Nb", "4c", 0.4052, 0.25, 0.3475], ["Nb", "4c", 0.449, 0.25, 0.8047], ["Nb", "8d", 0.1256, 0.0071, 0.2236], ["Nb", "8d", 0.1726, 0.0032, 0.7799], ["O", "4c", 0.12, 0.25, 0.2004], ["O", "4c", 0.1668, 0.25, 0.7583], ["O", "4c", 0.344, 0.25, 0.269], ["O", "4c", 0.38, 0.25, 0.6856], ["O", "4c", 0.4292, 0.25, 0.0994], ["O", "4c", 0.4527, 0.25, 0.5043], ["O", "4c", 0.4997, 0.25, 0.86], ["O", "8d", 0.0695, 0.5122, 0.2965], ["O", "8d", 0.1081, 0.5142, 0.8982], ["O", "8d", 0.1485, 0.0023, 0.4761], ["O", "8d", 0.1773, 0.0007, 0.0728], ["O", "8d", 0.2219, 0.5218, 0.7011]], "relaxed_in": "RPBE", "starting_structure": "a measured one from the Crystallography Open Database"}, "values": {"lowest_optical_vibration_at_Γ_in_cm⁻¹": 13, "highest_vibration_at_Γ_without_the_longitudinal_shift_in_cm⁻¹": 873}, "notes_on_the_results": {"notes": ["Optical vibrations at Γ in cm⁻¹, each with the element that has the largest share of its kinetic energy: 13 (58% Nb), 19 (60% Nb), 21 (59% Nb), 21 (59% Nb), 24 (63% Nb), 30 (64% Nb), 34 (57% Nb), 38 (61% Nb), 48 (72% Nb), 49 (74% Nb), 50 (86% Nb), 51 (54% Nb), 51 (90% Nb), 57 (99% K), 57 (98% K), 58 (84% K), 60 (47% K), 60 (74% K), 61 (73% K), 62 (75% K), 63 (51% K), 65 (72% K), 65 (62% Nb), 67 (83% K), 69 (70% Nb), 72 (88% K), 72 (79% K), 73 (54% Nb), 74 (79% K), 74 (81% K), 75 (58% K), 76 (50% Nb), 76 (63% K), 77 (84% K), 78 (48% Nb), 80 (84% K), 82 (56% Nb), 82 (68% Nb), 83 (46% Nb), 83 (86% K), 84 (60% K), 84 (61% Nb), 84 (66% Nb), 85 (95% K), 86 (70% K), 90 (90% K), 91 (94% K), 91 (87% K), 92 (93% K), 93 (52% K), 95 (81% K), 95 (85% K), 96 (85% K), 97 (81% K), 97 (82% K), 97 (74% K), 97 (73% K), 98 (70% K), 98 (78% K), 105 (88% K), 105 (87% K), 107 (79% K), 107 (68% K), 108 (77% K), 112 (82% K), 112 (82% K), 116 (68% O), 118 (65% O), 120 (49% O), 121 (60% Nb), 121 (57% Nb), 121 (58% Nb), 121 (46% O), 122 (61% Nb), 124 (39% K), 127 (52% K), 128 (47% K), 130 (56% K), 131 (61% K), 131 (51% O), 132 (54% K), 132 (48% O), 132 (49% O), 133 (45% O), 133 (49% K), 135 (67% O), 137 (48% O), 139 (37% K), 139 (50% O), 147 (52% O), 149 (46% O), 149 (53% O), 152 (49% O), 153 (63% O), 155 (64% O), 155 (68% O), 159 (55% O), 167 (89% O), 168 (90% O), 168 (89% O), 168 (90% O), 171 (62% O), 171 (62% O), 172 (77% O), 172 (89% O), 173 (89% O), 176 (58% O), 176 (74% O), 178 (60% O), 179 (78% O), 180 (60% O), 181 (85% O), 183 (51% O), 184 (51% O), 185 (66% Nb), 185 (52% O), 185 (55% Nb), 185 (54% O), 185 (54% O), 186 (78% O), 189 (53% O), 189 (52% Nb), 189 (74% O), 192 (78% O), 193 (83% O), 196 (57% O), 196 (58% O), 196 (60% O), 197 (56% O), 197 (61% O), 197 (62% O), 199 (63% O), 200 (62% O), 210 (67% O), 211 (64% O), 212 (73% O), 213 (70% O), 220 (81% O), 221 (84% O), 222 (84% O), 222 (77% O), 222 (88% O), 223 (74% O), 228 (59% O), 228 (63% O), 230 (58% O), 230 (61% O), 230 (54% O), 231 (56% O), 232 (62% O), 232 (71% O), 232 (59% O), 232 (79% O), 246 (79% O), 246 (79% O), 249 (83% O), 249 (83% O), 250 (70% O), 250 (68% O), 250 (69% O), 250 (71% O), 258 (65% O), 259 (64% O), 259 (65% O), 259 (64% O), 264 (91% O), 264 (92% O), 265 (91% O), 266 (92% O), 274 (90% O), 274 (90% O), 274 (90% O), 274 (90% O), 276 (89% O), 277 (89% O), 277 (88% O), 277 (88% O), 282 (85% O), 282 (86% O), 282 (85% O), 283 (86% O), 283 (91% O), 283 (90% O), 284 (91% O), 284 (91% O), 293 (93% O), 294 (93% O), 295 (93% O), 295 (93% O), 299 (78% O), 299 (78% O), 300 (76% O), 300 (77% O), 315 (71% O), 315 (69% O), 316 (71% O), 316 (69% O), 331 (89% O), 331 (90% O), 331 (88% O), 331 (88% O), 348 (56% O), 348 (56% O), 353 (58% O), 353 (54% O), 353 (96% O), 354 (97% O), 355 (96% O), 355 (97% O), 362 (54% Nb), 364 (54% O), 365 (51% O), 365 (57% O), 367 (91% O), 369 (85% O), 369 (81% O), 369 (84% O), 369 (90% O), 369 (90% O), 370 (89% O), 370 (90% O), 399 (85% O), 399 (85% O), 399 (84% O), 400 (85% O), 404 (98% O), 404 (98% O), 405 (98% O), 405 (98% O), 421 (80% O), 421 (80% O), 422 (82% O), 423 (79% O), 433 (81% O), 439 (89% O), 439 (89% O), 439 (89% O), 441 (92% O), 441 (93% O), 441 (92% O), 442 (93% O), 457 (82% O), 457 (82% O), 460 (82% O), 460 (82% O), 474 (97% O), 474 (97% O), 474 (97% O), 475 (97% O), 487 (89% O), 490 (92% O), 491 (91% O), 496 (93% O), 499 (88% O), 501 (90% O), 501 (90% O), 502 (87% O), 512 (94% O), 514 (94% O), 514 (93% O), 515 (93% O), 526 (86% O), 526 (86% O), 527 (87% O), 527 (88% O), 530 (89% O), 536 (84% O), 536 (86% O), 537 (84% O), 537 (85% O), 541 (87% O), 542 (86% O), 542 (86% O), 559 (88% O), 559 (88% O), 564 (88% O), 564 (90% O), 564 (90% O), 565 (88% O), 565 (89% O), 565 (89% O), 603 (86% O), 603 (86% O), 604 (86% O), 604 (86% O), 605 (85% O), 606 (85% O), 606 (85% O), 607 (85% O), 663 (92% O), 690 (93% O), 690 (93% O), 692 (94% O), 726 (88% O), 726 (88% O), 746 (89% O), 746 (89% O), 772 (92% O), 786 (93% O), 786 (93% O), 787 (93% O), 811 (92% O), 827 (86% O), 827 (86% O), 833 (94% O), 833 (94% O), 834 (94% O), 834 (94% O), 838 (97% O), 838 (97% O), 839 (96% O), 839 (96% O), 842 (94% O), 847 (86% O), 847 (86% O), 851 (92% O), 852 (93% O), 852 (93% O), 864 (85% O), 869 (86% O), 873 (85% O). In a polar crystal these are the transverse frequencies.", "The lowest frequency is too near zero to tell whether the crystal would distort, since for such a vibration a real one under 20 cm⁻¹ can't be told from an imaginary one.", "Each element's frequency in cm⁻¹, if one of its atoms moved in every primitive cell, all in step, with the other atoms held, as a root mean square over sites and directions: K 102, Nb 289 and O 448. The root mean square of all the frequencies at Γ, with the three acoustic ones as zero, is 383 cm⁻¹."], "on_the_method": {"caveats": ["The lowest frequency is too near zero to tell whether the crystal would distort, since for such a vibration a real one under 20 cm⁻¹ can't be told from an imaginary one."]}}, "run_times": {"this_calculation": ["Our DFT code, RPBE DFPT Γ-point phonons with their ground state (108 atoms, 12 k-points): 48 min on 16 vCPUs (AMD EPYC)."]}}